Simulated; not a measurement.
{"film": "amorphous In–Zn oxide (In:Zn = 2:1)", "defect": "one added H", "method": "Plane-wave PAW DFT in VASP 6.6.1, with the potentials In_d, Ga_d_GW, Zn, O and H, at 450 eV, in a periodic amorphous cell of about 72 metal atoms, made self-consistent at the one k-point (¼, ¼, ¼). Each run begins with a rough one in PBEsol, which in a charged cell gives a BRMIX warning, as it starts from neutral atoms. Every run is a single point at a structure that r²SCAN relaxed in our DFT code, in a cell that a learned potential had quenched. A defect's structure is a minimum from a search about one site. It needn't be the lowest there, nor its charge the stable one. The cell has one defect for about 100 O, and a uniform background cancels any charge. Its O are matched to the perfect film's by the least movement, which also names any vacant site, and a distance from the defect is from the nearest of that site and its H. r²SCAN and LAK are meta-GGAs, and HSE06 is a screened hybrid. A shift is a core electron's binding energy, as XPS sees it, less its element's mean in the perfect cell. An initial-state shift has no hole, and is that of the depth of r²SCAN's 1s level, for the metals too. A shift with the hole comes from the cost in total energy of taking an electron from one atom's O 1s, In 3d, Ga 2p or Zn 2p shell and out of the cell, while the valence electrons relax, without spin, and the atoms and the other core electrons are held. That cost less the 1s level's depth is set against its mean over eight O, or two atoms of that metal, drawn at random from the perfect cell, and the difference is added to the initial-state shift. A defect's cell is aligned with the perfect one on the levels of the half of the atoms that lie furthest from the defect. The atoms described are any hydroxyl's O, the nearest metal to any H on metal and, where electrons are trapped, the nearby metal or pair of metals whose spheres gain most s electrons in r²SCAN. Beside an H, those must also match the metals that hold the electrons in our DFT code. If that leaves no O or no metal, the most changed one is added, which is that within 4 Å whose 1s level the defect moves most, up or down. In, Ga and Zn count as bonded to O within 2.65, 2.35 and 2.5 Å, and to H within 2.45, 2.2 and 2.25, and H to O within 1.3.", "film's_making": "The film is modelled by 8 cubic, periodic and stoichiometric cells of 168 atoms, with no surface and no hydrogen of their own. A learned potential cooled each from a melt, at 30 K/ps from 1,900 to 700 K, at no pressure. Most compositions were cooled more slowly, but those like this one then tend to crystallise. r²SCAN relaxed the cells to zero pressure, though a cube keeps a shear stress of about 1 GPa, and aged them: it put a vacancy (neutral, and +2) or a proton at each O, or a hydride beside each metal atom, relaxed, undid that and relaxed again, and kept any form that was over 0.04 eV lower with no O–O or metal–metal bond. A wider search can still find lower ones. A sputtered or ALD film isn't made so, and its structure may differ.", "known_errors": "An initial-state shift can have the wrong sign beside a defect: in our first 450 or so defects, r²SCAN's hole added 0.4 to 1.0 eV at a hydroxyl, and took 0.3 to 1.0 eV from a metal with trapped electrons, 0.2 ± 0.1 from a hydride's metal and 0.1 ± 0.2 from an O beside a vacancy. Beside a charged defect that was alone, with no free carriers, the shifts would be roughly 0.2 eV higher for each positive charge and lower for each negative one, which can be 100% of them, and that isn't added. The few drawn atoms leave the zero of the shifts with a hole unsure by about 0.04 eV, or 8% of a shift of 0.5 eV. In five defects' cells, a cutoff of 600 eV or four k-points moved r²SCAN's shifts by at most 0.01 eV, or 2% of their mean size. Between gases, such shifts were within about 5% of those of PySCF with all electrons, though each metal had only two or three gases. No larger cell was tried, and no second code has repeated a film.", "lab_check": "Against hydroxyls' measured O 1s shifts in eight crystalline hydroxides and oxyhydroxides, r²SCAN's were 14% (0.16 eV) off on average, mostly too small, which passes our bar of 25%. LAK's and HSE06's were 12% off. In amorphous InGaZnO₄, ZnGa₂O₄ and ZnAl₂O₄, seven separations of O 1s from a metal's line, less the same in that metal's own oxide, were 92% (0.23 eV) off in r²SCAN, which misses that bar, though the sources themselves scatter by 0.1 to 0.3 eV. The shifts of metal–metal bonds in GaSe and InSe had the right sign and were 33% too small, but are too few for a test. No shift at a vacancy or a hydride was checked.", "series": "XPS shifts: added H atoms in amorphous In–Zn oxide (In:Zn = 2:1)", "cell": {"name": "cell 4, site 160", "atoms_with_no_defect": "In48 Zn24 O96", "side_Å": 13.02, "film's_density_g/cm³": 6.48}, "charge": "−1", "hydrogen_is": "a hydroxyl", "atoms_within_4_Å_of_the_defect_or_described_below,_by_their_numbers_in_this_cell,_xyz_in_Å": "H 168: 0.00 0.00 0.00; O 77: 0.58 -0.74 -0.24; O 73: -2.02 -0.51 0.56; O 94: -0.60 2.07 -0.68; Zn 51: 1.32 1.65 -0.98; In 6: -1.04 -2.11 -0.84; O 160: 2.00 1.46 0.93; In 35: 2.50 -0.61 0.94; In 43: -0.71 -1.34 2.31; In 47: 0.26 1.65 2.32; In 36: -2.49 1.05 -0.95; O 81: -1.80 -0.53 -2.32; O 165: 1.36 0.88 -2.73; O 92: -0.72 -3.09 1.06; Zn 60: -0.49 0.33 -3.37; O 102: 3.24 -0.68 -0.96; In 21: 2.01 -1.22 -2.55; O 166: 0.58 -2.88 -2.09; O 101: 2.18 -2.29 2.14; In 8: -3.43 0.07 1.98", "about_this_form": ["A wider search in r²SCAN has since found a lower form at this site and charge.", "In r²SCAN this form's highest filled level lies over the conduction edge or within 0.3 eV of it, so in a larger cell the band may take its electrons.", "Its H is bonded as at charge +1, and metals nearby trap the two further electrons. Except in Ga-rich films with no In, such forms nearly always lie over their site's form at +1 in HSE06, even with the Fermi level at the conduction edge."], "atoms": [{"line": "O 1s of atom 77", "is": "a hydroxyl's O", "neighbours_(and_how_many_O_each_metal_has)": "In at 2.21 Å (6 O), In at 2.27 Å (5 O); H at 0.970 Å", "from_the_defect_Å": 0.97, "in_the_perfect_film": "In at 2.07 Å (5 O), In at 2.08 Å (5 O), In at 2.11 Å (5 O)", "moved_from_there_Å": 2.58, "initial-state_shift_in_r²SCAN_eV": 0.44, "of_which_the_change_from_the_perfect_film_eV": 0.28, "shift_with_the_hole_eV": {"r²SCAN": 1.1, "LAK": 1.23, "HSE06": 1.06}}, {"line": "In 3d of atom 47", "is": "a metal with a share of the trapped electrons", "neighbours": "O at 2.18, 2.19, 2.24 and 2.33 Å; nearest metal In at 3.14 Å", "from_the_defect_Å": 2.86, "in_the_perfect_film": "O at 2.08, 2.08, 2.17, 2.26 and 2.29 Å; nearest metal Zn at 3.18 Å", "moved_from_there_Å": 0.61, "s_electrons_gained_in_r²SCAN": 0.11, "initial-state_shift_in_r²SCAN_eV": 0.57, "of_which_the_change_from_the_perfect_film_eV": 0.15, "shift_with_the_hole_eV": {"r²SCAN": -0.13, "LAK": -0.13, "HSE06": -0.13}}, {"line": "In 3d of atom 43", "is": "a metal with a share of the trapped electrons", "neighbours": "O at 2.16, 2.16, 2.29 and 2.34 Å; nearest metal In at 3.08 Å", "from_the_defect_Å": 2.77, "in_the_perfect_film": "O at 2.07, 2.07, 2.11, 2.17 and 2.30 Å; nearest metal In at 3.10 Å", "moved_from_there_Å": 0.28, "s_electrons_gained_in_r²SCAN": 0.09, "initial-state_shift_in_r²SCAN_eV": 0.5, "of_which_the_change_from_the_perfect_film_eV": 0.41, "shift_with_the_hole_eV": {"r²SCAN": -0.21, "LAK": -0.21, "HSE06": -0.22}}], "other_atoms_within_4_Å": {"columns": "the atom (and its neighbours), its distance from the defect in Å, its initial-state shift in r²SCAN, and the change in that from the perfect film, in eV", "rows": ["O 73 (In4) 2.16 -0.25 -0.41", "O 94 (InZn2, was In2Zn2) 2.26 -0.39 -0.53", "Zn 51 (4 O, was 5 O) 2.33 -0.01 0.02", "In 6 (6 O, was 5 O) 2.50 -0.25 -0.18", "O 160 (In3Zn, was In4Zn) 2.65 0.13 0.05", "In 35 (5 O) 2.74 0.05 -0.05", "In 36 (6 O) 2.87 -0.40 -0.38", "O 81 (In2Zn2) 2.98 -0.02 -0.32", "O 165 (InZn3) 3.18 -0.12 -0.02", "O 92 (In3Zn, was In2Zn) 3.35 -0.18 -0.13", "Zn 60 (4 O) 3.42 -0.04 -0.02", "O 102 (In2Zn, was In2Zn2) 3.45 -0.49 -0.60", "In 21 (6 O) 3.47 0.03 -0.06", "O 166 (In3Zn, was In2Zn) 3.60 -0.23 -0.06", "O 101 (In2Zn2) 3.82 0.28 0.14", "In 8 (5 O) 3.96 -0.01 -0.27"]}, "initial-state_shifts_in_r²SCAN_of_the_cell's_95_O_other_than_a_hydroxyl's": {"mean_change_from_the_perfect_film_of_the_9_within_4_Å_eV": -0.21, "greatest_eV": {"here": 0.61, "at_the_same_sites_in_the_perfect_film": 0.6}, "number_over_+0.8_eV": {"here": 0, "at_the_same_sites_in_the_perfect_film": 0}}, "rough_addition_to_the_shifts_beside_the_defect_if_it_were_alone,_with_no_background_or_free_carriers,_as_a_point_charge_in_the_film's_calculated_static_permittivity_eV": -0.18, "mean_seconds_for_one_hole_on_16_vCPUs,_with_the_last_two_starting_from_r²SCAN's_orbitals": {"the start in PBEsol": 210, "r²SCAN": 366, "LAK": 452, "HSE06": 1980}, "run_times": ["r²SCAN ground state, with core levels and field gradients, in VASP, 2 runs (168 to 169 atoms): 702 to 707 s each on 16 vCPUs (AMD EPYC, Intel Xeon).", "single points with a core hole in r²SCAN, then LAK, then HSE06, in VASP, 3 runs (169 atoms): 2,883 to 3,163 s each on 16 vCPUs (AMD EPYC, Intel Xeon).", "LAK ground state, with core levels and field gradients, in VASP (169 atoms): 649 s on 16 vCPUs (AMD EPYC).", "HSE06 ground state, with core levels and field gradients, in VASP (169 atoms): 2,617 s on 16 vCPUs (Intel Xeon)."]}